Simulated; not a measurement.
{"formula": "Ca4Al6O12(SO4)", "space_group": "I-43m", "property": "band gap under pressure", "method": {"name": "r²SCAN, from cells of slightly less and more volume with the shape and atoms relaxed, at 0 K", "program": "dft", "known_error": "In our tests of r²SCAN on nine mostly stiff crystals without moments, the gap's dE/d ln V was on average 1.0 eV from the measured one and its dE/dP 7 meV per GPa, though a soft crystal's error per GPa can be many times that."}, "notes": ["The remaining notes are on the crystal's structure and ground state.", "The gap in r²SCAN is typically 20 to 30% too narrow, by our tests."], "values": {"gap_slope_with_pressure_meV_per_GPa": 51.4, "gap_slope_with_log_volume_eV": -4.95, "least_direct_gap_slope_with_log_volume_eV": -4.95, "hydrostatic_bulk_modulus_GPa": 96.4}, "structure": {"cell": {"a": 9.328}, "sites": [["Ca", "8c", 0.2644, 0.2644, 0.2644], ["Al", "12d", 0.25, 0.5, 0], ["S", "2a", 0, 0, 0], ["O", "8c", 0.4082, 0.4082, 0.4082], ["O", "24g", 0.157, 0.157, 0.4627]], "relaxed_in": "r²SCAN", "starting_structure": "a calculated one from the Materials Project"}, "ground_state": {"method": "r²SCAN", "program": "dft", "energy_above_hull_meV_per_atom": 53, "band_gap_eV": 4.75, "magnetic_order": "none"}, "notes_on_the_results": {"notes": ["With 2% less and more volume (steps of 0.02 in ln V), and the shape and atoms relaxed, the pressure changes by +2.00 and −1.85 GPa, which is a bulk modulus of 96.4 GPa.", "The r²SCAN gap changes by +100 meV when squeezed and by −98 meV when stretched, so dE/d ln V is −4.95 eV and dE/dP is 51.4 meV per GPa.", "The gap stays direct, so the least direct gap has nearly the same slope.", "The remaining notes are on the crystal's structure and ground state.", "Another structure of this formula, one from the Materials Project in space group Aem2, lies 43 meV per atom below the crystal."]}, "run_times": {"this_property": ["r²SCAN relaxation in a fixed cell, 3 runs (27 atoms, 5×5×5 k-mesh): from 14 s (1 step) to 20 s (4 steps) on 16 vCPUs (Intel Xeon), summing to 53 s.", "r²SCAN single point with band energies, 3 runs (27 atoms, 3×3×3 k-mesh, bands at 8 k-points): 18 to 21 s each on 4 vCPUs (Intel Xeon), summing to 57 s.", "Together these used 18 vCPU-minutes."]}}